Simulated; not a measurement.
{"formula": "YScPdZn", "space_group": "F-43m", "property": "Bader charges", "method": {"name": "r²SCAN, with Bader's analysis of the density", "program": "our DFT code", "known_error": "In our tests on over 100 crystals, our DFT code's and VASP's mean charges of an element differed by 0.01 e in the median, and by about 0.3 e at most, in perchlorates, where our DFT code's match a calculation with all the electrons."}, "notes": ["A Bader charge is not an oxidation state: in a salt it's usually smaller, and in an alloy it also counts how the atoms share the space.", "Our own script averages the atoms' charges, and gives any maximum of the density on a bond between two like atoms of a non-metal or metalloid to those atoms.", "Electrons between the atoms, as in an electride, count as an atom's unless the density has a maximum there."], "structure": {"cell": {"a": 6.855}, "sites": [["Y", "4a", 0, 0, 0], ["Sc", "4b", 0.5, 0.5, 0.5], ["Pd", "4c", 0.25, 0.25, 0.25], ["Zn", "4d", 0.75, 0.75, 0.75]], "relaxed_in": "r²SCAN", "starting_structure": "a calculated one from the Alexandria database"}, "values": {"mean_charges_e": {"Y": 1.6, "Sc": 1.51, "Pd": -1.94, "Zn": -1.17}, "mean_basin_volumes_Å3": {"Y": 15.5, "Sc": 12.4, "Pd": 29.0, "Zn": 23.6}}, "ground_state": {"method": "r²SCAN", "program": "our DFT code", "energy_above_hull_meV_per_atom": 55, "magnetic_order": "none"}, "run_times": {"this_property": ["Our DFT code, r²SCAN single point with Bader charges (4 atoms, 14×14×14 k-mesh): 14 s on 4 vCPUs (Intel Xeon)."]}}